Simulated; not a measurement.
{"formula": "YAuTe2", "space_group": "Amm2", "property": "band gap", "method": {"name": "HSE06, without phonons or spin–orbit coupling, but for the values that name the coupling", "program": "dft", "known_error": "In our tests HSE06 closed several narrow gaps, of up to 0.3 eV, and an optical one of 0.75 eV. A zero can also be false where the real crystal has a lower symmetry."}, "notes": ["The calculation keeps the crystal's symmetry, so it could miss a gap that needs orbitals or charges to order, or atoms to pair."], "structure": {"cell": {"a": 4.051, "b": 4.036, "c": 13.188}, "sites": [["Y", "2a", 0, 0, 0], ["Au", "2b", 0.5, 0, 0.1843], ["Te", "2a", 0, 0, 0.6827], ["Te", "2b", 0.5, 0, 0.4094]], "relaxed_in": "r²SCAN+rVV10", "starting_structure": "a calculated one from the Alexandria database"}, "values": {"band_gap_eV": 0.0, "band_gap_with_spin_orbit_eV": 0.0}, "ground_state": {"method": "r²SCAN+rVV10", "program": "dft", "energy_above_hull_meV_per_atom": 43, "band_gap_eV": 0.0, "band_gap_with_spin_orbit_eV": 0.0, "magnetic_order": "none"}, "notes_on_the_results": {"notes": ["When HSE06 is made self-consistent with spin–orbit coupling, there is still no gap."]}, "run_times": {"this_property": ["HSE06 single point with band energies (4 atoms, 189 k-points, bands at 8 k-points): 1.9 min on 16 vCPUs (AMD EPYC).", "r²SCAN+SOC single point with band energies (4 atoms, 280 k-points, with a search for the band edges over many further k-points): 12 s on 16 vCPUs (AMD EPYC).", "HSE06+SOC single point with band energies (4 atoms, 189 k-points, bands at 3 k-points): 7.8 min on 16 vCPUs (AMD EPYC).", "r²SCAN single point, 2 runs (4 atoms): 7 s (120 k-points) and 55 s (1,944 k-points) on 4 vCPUs (AMD EPYC).", "r²SCAN single point with band energies (4 atoms, 400 k-points, bands at 351 k-points): 32 s on 4 vCPUs (AMD EPYC).", "Together these used 2.7 vCPU-hours."]}}